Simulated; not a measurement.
{"series": "Splitting the dimer of M(tBu)3, in the gas", "what_changes": "the central atom, M", "about": "These values are gathered from the members' own records, and the series may have further members that aren't given here. A pair of members is compared in the methods that have both. The methods disagree on it if two put it in opposite orders, each by more than any stated margin, and it's otherwise too close to tell if one is within that margin. Signs are counted likewise. A percentage is null where the mean size is within the margin. Agreement between methods doesn't show that they're right.", "quantities": [{"quantity": "the reaction's enthalpy at 298 K, in kJ/mol", "methods_and_checks": ["Single points, in Gaussian bases, on PBE0-D3(BJ) structures, with shared vibrational and spin–orbit terms. CCSD(T) is in a triple-zeta basis, with MP2's correction to quadruple zeta. A member may never have been made. The check that follows covers only the members that are marked as within it. On 20 measured enthalpies of splitting dimers (halides of Li, Na, K, Al, Ga, In, Sn and Fe, and Al2Me6), ωB97M-V is off by a mean of 5 kJ/mol (3.1%), and passes the marks that were set beforehand."], "members": [{"member": "Sc(tBu)3", "note": "The dimer is bridged by 2 tBu. Without the double hybrid the functionals' values of the reaction energy still span 46 kJ/mol, and no CCSD(T) decides between them. Its own record has more doubts.", "ωB97M-V": 131.4, "PBE0-D3(BJ)": 108.8, "r²SCAN-D4": 85.7, "ωB97M(2)": 139.5}, {"member": "Y(tBu)3", "note": "The dimer is bridged by 2 tBu.", "ωB97M-V": 193.8, "PBE0-D3(BJ)": 181.2, "r²SCAN-D4": 171.8, "ωB97M(2)": 196.4}, {"member": "La(tBu)3", "note": "The dimer is bridged by 2 tBu.", "ωB97M-V": 189.8, "PBE0-D3(BJ)": 164.3, "r²SCAN-D4": 155.2, "ωB97M(2)": 195.7}, {"member": "B(tBu)3", "note": "The lowest dimer found is a loose pair, with no bonded bridge.", "ωB97M-V": 20.8, "PBE0-D3(BJ)": 19.6, "r²SCAN-D4": 15.6, "ωB97M(2)": 16.7}, {"member": "Al(tBu)3", "note": "It's within the check. The lowest dimer found is a loose pair, with no bonded bridge.", "ωB97M-V": 48.4, "PBE0-D3(BJ)": 44.8, "r²SCAN-D4": 43.0, "ωB97M(2)": 39.1}, {"member": "Ga(tBu)3", "note": "It's within the check. The lowest dimer found is a loose pair, with no bonded bridge.", "ωB97M-V": 40.9, "PBE0-D3(BJ)": 37.1, "r²SCAN-D4": 36.3, "ωB97M(2)": 34.9}, {"member": "In(tBu)3", "note": "It's within the check. The lowest dimer found is a loose pair, with no bonded bridge.", "ωB97M-V": 45.5, "PBE0-D3(BJ)": 40.1, "r²SCAN-D4": 39.3, "ωB97M(2)": 39.6}], "agreement": {"margin": 4.0, "all methods": {"on_each_member's_sign": {"agree": 7, "disagree": 0}, "on_each_pair's_order": {"agree": 18, "disagree": 0, "too_close_to_tell": 3}}, "PBE0-D3(BJ) against ωB97M-V": {"on_each_member's_sign": {"agree": 7, "disagree": 0}, "on_each_pair's_order": {"agree": 18, "disagree": 0, "too_close_to_tell": 3}, "mean_difference": -10.7, "mean_absolute_difference_as_percent_of_the_mean_size": 11.1, "mean_absolute_difference_in_changes_between_members_as_percent_of_their_mean_size": 13.3}, "r²SCAN-D4 against ωB97M-V": {"on_each_member's_sign": {"agree": 7, "disagree": 0}, "on_each_pair's_order": {"agree": 18, "disagree": 0, "too_close_to_tell": 3}, "mean_difference": -17.7, "mean_absolute_difference_as_percent_of_the_mean_size": 18.4, "mean_absolute_difference_in_changes_between_members_as_percent_of_their_mean_size": 22.0}, "ωB97M(2) against ωB97M-V": {"on_each_member's_sign": {"agree": 7, "disagree": 0}, "on_each_pair's_order": {"agree": 19, "disagree": 0, "too_close_to_tell": 2}, "mean_difference": -1.24, "mean_absolute_difference_as_percent_of_the_mean_size": 6.2, "mean_absolute_difference_in_changes_between_members_as_percent_of_their_mean_size": 9.4}}}]}